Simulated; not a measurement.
{"formula": "MnPd3Zn2", "space_group": "P4/mmm", "property": "relaxed structure and formation energy", "method": {"name": "r²SCAN", "program": "dft", "known_error": "On magnetic metals in our tests, it missed measured formation enthalpies by 0.08 eV per atom and volumes by 2% on average. Its competing phases and elements may have used any of our builds. Put on one zero, their energies agreed within 0.13 meV per atom in nine of ten, but about one magnetic run in fifty ended in another state."}, "notes": ["A learned potential took the relaxation's first steps, and DFT finished it. No distortion of lower symmetry was looked for, except any that an order of spins or orbitals brings, so the crystal may be unstable against one.", "The hull is built from a list of measured and predicted phases of these elements, in the same method. Most of those were relaxed by a learned potential and then loosely by DFT, which in a few left the potential's cell as it was.", "In our tests the cohesive energies of 22 transition metals missed by 0.4 eV per atom on average, and a compound carries its elements' errors in proportion.", "The states at the Fermi level are averaged over about 0.1 eV.", "A label such as Pd1 counts that element's sites, in the structure's order.", "The formation energy is relative to antiferromagnetic δ-Mn (lower in r²SCAN than its usual form), fcc Pd (ferromagnetic in r²SCAN, unlike the real metal; the moments lower that metal by about 10 meV per Pd atom) and hcp Zn.", "Our list of phases has no other structure of this formula, so none was compared.", "r²SCAN can give a metal moments that are too large, or that the real one lacks, and can choose the wrong order."], "values": {"formation_energy_eV_per_atom": -0.577, "energy_above_hull_meV_per_atom": 2, "cohesive_energy_eV_per_atom": 3.66, "band_gap_eV": 0.0, "states_at_fermi_level_per_eV_per_atom": 0.21, "unenhanced_sommerfeld_coefficient_mJ_per_K2_per_mol_of_atoms": 0.51, "density_g_per_cm3": 9.84, "volume_Å3_per_atom": 14.2, "magnetic_order": "antiferromagnetic", "kind_of_order_is_decided_in_this_method": true, "net_moment_μB_per_formula_unit": 0.0, "dimensions_of_bonding": 3, "is_polar": false, "nearest_neighbours_Å": {"Pd–Zn": 2.63, "Mn–Pd": 2.71}, "neighbours": {"Mn": "8 Pd at 2.71 Å and 4 Mn at 2.89 Å [cuboctahedron]", "Pd1": "8 Zn at 2.64 Å and 4 Pd at 2.89 Å", "Pd2": "4 Zn at 2.63 Å, 4 Mn at 2.71 Å and 4 Pd at 2.89 Å", "Zn": "8 Pd (4 at 2.63 and 4 at 2.64 Å) and 4 Zn at 2.89 Å [cuboctahedron]"}, "shortest_distances_of_other_pairs_Å": {"Mn–Zn": 3.44}, "lowest_mixture_of_other_formulas": [{"formula": "PdZn", "space_group": "P4/mmm", "share_of_atoms": 0.667, "formation_energy_eV_per_atom": -0.596, "structure_is_from": "the Materials Project"}, {"formula": "MnPd", "space_group": "P4/mmm", "share_of_atoms": 0.333, "formation_energy_eV_per_atom": -0.544, "structure_is_from": "the Materials Project"}], "energy_above_that_mixture_meV_per_atom": 2}, "structure": {"cell": {"a": 2.888, "c": 10.215}, "sites": [["Mn", "1a", 0, 0, 0], ["Pd", "1d", 0.5, 0.5, 0.5], ["Pd", "2h", 0.5, 0.5, 0.1751], ["Zn", "2g", 0, 0, 0.337]], "relaxed_in": "r²SCAN", "before_relaxation": {"source": "a calculated one from the Alexandria database", "space_group": "P4/mmm", "cell": {"a": 3.014, "c": 9.678}, "sites": [["Mn", "1a", 0, 0, 0], ["Pd", "1d", 0.5, 0.5, 0.5], ["Pd", "2h", 0.5, 0.5, 0.1701], ["Zn", "2g", 0, 0, 0.3349]]}}, "notes_on_the_results": {"notes": ["Its electrons could fill whole bands, but these overlap the next by at least 1.55 eV."]}, "run_times": {"relaxation_and_ground_state": ["The learned potential PET-OMat, first guess at the structure, which DFT may not use (6 atoms): 9 s on 4 vCPUs (Intel Xeon).", "r²SCAN single point, 6 runs (spin-polarised): from 11 s (6 atoms, 128 k-points) to 28 s (6 atoms, 1,014 k-points) on 4 vCPUs, summing to 1.9 min.", "r²SCAN single point, 5 runs (spin-polarised): from 10 s (12 atoms, 256 k-points, light settings) to 27 s (24 atoms, 128 k-points, light settings) on 16 vCPUs (AMD EPYC), summing to 83 s.", "r²SCAN relaxation, 3 runs (spin-polarised): from 9 s (6 atoms, 486 k-points, 7 steps) to 24 s (12 atoms, 576 k-points, 5 steps) on 16 vCPUs (AMD EPYC), summing to 49 s.", "r²SCAN single point with band energies (12 atoms, 576 k-points, bands at 148 k-points, spin-polarised): 30 s on 16 vCPUs (AMD EPYC).", "Together these used 52 vCPU-minutes."]}}